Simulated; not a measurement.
{"material": "amorphous SiO₂/largely crystalline HfO₂ with an oxide layer of 75% Rb and 25% Nb", "family": "dipole layers between amorphous silica and largely crystalline hafnia", "design": {"dopant": "Nb", "codopant": "Rb", "share": 75}, "added_cations_1e14_per_cm2": {"Nb": 1.81, "Rb": 5.44}, "method": "Learned potentials made this structure. NEP89 quenched the two films, and PET-MAD relaxed them, and then, with every mass set to 25 u, melted the middle of the stack at 5000 K, held it at 3200 K for 4.5 ps, cooled it to 1400 K in 9 ps and then to 100 K, and relaxed it. r²SCAN at 500 eV (PAW, Γ point, dipole correction) then relaxed it for up to 12 steps, towards 0.12 eV/Å. Atoms tagged 0 stayed where the potentials put them, and those tagged 2 moved as one body. The undoped stacks' and crystalline oxides' values were calculated beforehand in the DFT code, with the same PAW files. A threshold shift is the vacuum step of a blank, which is the same stack with a layer of HfO₂, less this stack's.", "check_against_measurements": "This method missed its check: for six elements, differences between mean shifts were 0.32 V off, where 0.25 was allowed and predicting no change gives 0.44. That supports a large change's direction, and not its size. The other quantities are unchecked. No measured shift was compared for Nb. No measured shift was compared for Rb.", "limits": "There is no silicon channel, gate metal or fixed charge, and the layer was put at the interface by hand. The potentials have no explicit long-range electrostatics. PET-MAD's energies favour large dipoles more than r²SCAN's do, so it probably exaggerates differences between layers. The slab's free faces can set its gap. The melt's height is fixed by an assumed volume for each oxide, which the added thickness mostly repeats.", "note": "This is one small glass. Its step scatters from glass to glass by 0.6 to 1.2 V, depending on the layer, so only the mean of many is a prediction. A state's shares are as the DFT code divides it among the atoms, and another division would give other shares.", "zero_of_the_shifts": "The blank only adds HfO₂ to HfO₂, which should shift nothing, yet its vacuum step lies 0.26 ± 0.05 V from that of the stack with no layer, for an unknown cause. So the zero of these shifts is unsure by about that much, and those from the blank were mostly more negative than the measured ones.", "threshold_shift_of_all_cells_V": {"mean": -1.664, "standard_error": 0.115, "cells": 126, "mean_from_the_stack_with_no_layer": -1.396}, "r2SCAN": {"vacuum_step_hafnia_less_silica_eV": -0.78, "slab_gap_eV": 3.741, "highest_filled_state_shares": {"O": 0.93, "Si": 0.05, "Hf": 0.0, "Nb": 0.0, "Rb": 0.02}, "lowest_empty_state_shares": {"O": 0.41, "Si": 0.0, "Hf": 0.59, "Nb": 0.0, "Rb": 0.0}, "threshold_shift_V": -0.713, "largest_force_left_eV_per_angstrom": 0.067, "dopants": {"Nb": {"effective_coordination_number": 4.2, "oxygen_bond_angstrom": 1.877, "share_of_its_oxygens_on_Si": 0.22, "share_of_its_oxygens_on_Hf": 0.67}, "Rb": {"effective_coordination_number": 4.26, "oxygen_bond_angstrom": 2.841, "share_of_its_oxygens_on_Si": 0.62, "share_of_its_oxygens_on_Hf": 0.33}}, "Si_O_Si_bridges": 45, "oxygens_on_one_Si": 6, "O_O_bonds": 0}, "HSE06_on_that_structure": {"vacuum_step_hafnia_less_silica_eV": -0.901, "slab_gap_eV": 4.824}, "structure_from_the_learned_potentials": {"cell_angstrom": [10.5, 10.5, 30.0], "elements": "O Si Si O O Si Si O O Si O O Si O O O O O Si O O O O O O O O O Si O O Si O O O Si Si O O O Si O O O Si O O Si O O Si Si Si O Si O O O O Si O O Si Si Si O Si Si O O O O Hf Hf O Hf Hf O O O Hf Hf O O O O O O O O O O Hf O O O Hf Hf Hf O O O O O O Hf O Hf O O O O O O O O O Hf Hf Hf O O O Hf O O O Hf O O Hf Hf Hf O O Hf O O Hf O O Hf O Hf Nb O Rb O O Rb O Rb O Nb O O O Rb Rb Rb", "tags": "1000101111101001001100001010101011101111000010000101110001101010001001101211121122121222121222211212211122211212112222212111111212112122221111221111111111111111", "positions_angstrom": [[10.236, 0.002, 10.258], [2.773, 7.508, 6.32], [5.548, 6.995, 7.124], [3.584, 1.217, 8.065], [2.497, 2.497, 13.098], [3.217, 6.475, 8.83], [0.139, 4.903, 10.772], [0.722, 0.88, 12.406], [4.378, 10.135, 10.245], [4.601, 9.837, 11.88], [8.351, 2.505, 9.394], [2.497, 7.604, 7.919], [2.272, 1.257, 12.119], [8.548, 8.969, 6.162], [0.393, 4.509, 6.898], [8.666, 7.641, 11.287], [6.854, 7.806, 7.636], [10.115, 5.268, 9.261], [3.92, 1.09, 9.653], [4.763, 8.393, 12.426], [9.142, 8.653, 8.732], [6.147, 5.694, 6.362], [2.276, 0.732, 5.932], [8.913, 0.657, 7.699], [1.613, 4.269, 10.846], [10.33, 0.14, 5.555], [2.616, 1.519, 10.545], [8.212, 4.478, 7.606], [10.187, 10.28, 11.887], [4.796, 1.503, 5.782], [9.436, 3.963, 11.34], [2.027, 4.667, 6.852], [2.971, 6.56, 10.409], [8.652, 10.438, 12.408], [5.171, 2.085, 10.018], [0.05, 9.358, 9.153], [5.428, 3.665, 9.797], [3.301, 0.076, 12.604], [5.962, 0.209, 12.319], [0.2, 8.819, 12.416], [6.69, 4.342, 7.063], [7.545, 0.778, 5.438], [4.416, 7.71, 6.168], [2.776, 3.269, 6.442], [7.37, 0.604, 11.653], [5.593, 3.934, 8.205], [2.401, 5.958, 5.884], [9.656, 5.201, 7.714], [9.346, 6.672, 7.103], [7.596, 2.195, 11.908], [8.824, 0.057, 6.167], [1.862, 2.763, 14.609], [10.222, 7.649, 11.301], [0.668, 8.135, 10.02], [1.202, 10.078, 6.26], [2.55, 5.073, 8.34], [4.798, 6.534, 8.484], [0.309, 6.2, 11.742], [4.222, 4.396, 10.496], [6.364, 1.635, 6.196], [6.794, 4.206, 10.545], [6.475, 1.238, 7.778], [8.102, 3.261, 10.808], [3.366, 1.736, 6.549], [7.773, 1.135, 8.761], [0.888, 9.844, 7.85], [2.974, 5.127, 11.285], [8.456, 7.984, 7.428], [6.737, 3.186, 5.951], [3.29, 5.331, 12.787], [7.394, 0.228, 10.057], [1.851, 8.677, 5.666], [4.586, 1.478, 20.696], [4.616, 2.221, 24.136], [6.388, 0.062, 20.946], [8.197, 1.621, 20.608], [1.0, 6.558, 20.418], [2.865, 1.072, 24.56], [4.385, 8.276, 19.156], [10.008, 10.107, 17.25], [2.863, 10.138, 23.032], [6.369, 10.137, 23.031], [1.331, 8.302, 19.271], [4.616, 3.474, 22.554], [6.373, 7.788, 20.588], [6.368, 8.764, 24.501], [9.866, 8.763, 24.512], [8.127, 8.726, 22.549], [9.85, 5.257, 20.896], [2.864, 6.325, 24.561], [6.381, 5.255, 20.945], [4.616, 0.749, 22.745], [9.864, 4.883, 23.037], [8.116, 6.002, 22.741], [6.367, 1.072, 24.559], [6.442, 10.231, 17.261], [8.114, 6.769, 20.466], [4.616, 7.471, 24.132], [6.5, 4.136, 19.07], [1.108, 8.725, 22.549], [8.118, 3.476, 22.552], [1.067, 0.416, 19.159], [5.991, 2.854, 17.532], [0.448, 2.548, 17.776], [1.115, 0.752, 22.743], [2.862, 4.884, 23.039], [4.614, 5.999, 22.746], [1.21, 1.596, 20.758], [8.194, 2.82, 18.825], [6.367, 3.513, 24.507], [4.604, 0.402, 19.071], [8.118, 0.752, 22.74], [1.21, 1.337, 15.243], [2.494, 10.314, 17.19], [1.115, 3.474, 22.556], [2.862, 8.764, 24.5], [6.366, 6.324, 24.559], [8.118, 2.219, 24.134], [6.366, 4.885, 23.036], [7.395, 1.473, 17.381], [4.617, 8.724, 22.549], [6.265, 2.583, 20.424], [2.884, 5.957, 20.916], [6.329, 9.429, 19.191], [8.109, 5.404, 18.968], [9.792, 0.089, 20.973], [0.893, 5.425, 18.843], [8.117, 7.471, 24.132], [2.901, 2.532, 20.362], [9.862, 3.511, 24.51], [9.873, 9.374, 19.306], [2.883, 9.643, 19.051], [1.112, 7.472, 24.133], [2.856, 10.494, 20.975], [9.863, 6.32, 24.561], [9.866, 10.133, 23.034], [9.866, 1.068, 24.561], [1.113, 6.0, 22.745], [4.756, 6.569, 20.369], [10.036, 2.623, 20.431], [8.119, 0.364, 19.069], [9.866, 4.156, 18.877], [2.866, 3.514, 24.512], [1.115, 2.218, 24.138], [9.257, 3.744, 15.295], [9.457, 4.609, 16.88], [2.472, 7.613, 13.704], [0.511, 3.694, 14.481], [9.847, 7.787, 20.649], [8.074, 7.755, 14.047], [8.139, 4.764, 14.371], [5.264, 3.875, 13.888], [8.387, 2.081, 15.751], [0.859, 0.854, 17.067], [8.13, 8.323, 18.948], [5.026, 5.456, 18.786], [3.091, 3.18, 15.479], [2.996, 4.026, 17.882], [6.244, 6.992, 10.762], [4.392, 0.543, 15.42]]}, "structure_after_r2SCAN": {"cell_angstrom": [10.5, 10.5, 30.0], "elements": "O Si Si O O Si Si O O Si O O Si O O O O O Si O O O O O O O O O Si O O Si O O O Si Si O O O Si O O O Si O O Si O O Si Si Si O Si O O O O Si O O Si Si Si O Si Si O O O O Hf Hf O Hf Hf O O O Hf Hf O O O O O O O O O O Hf O O O Hf Hf Hf O O O O O O Hf O Hf O O O O O O O O O Hf Hf Hf O O O Hf O O O Hf O O Hf Hf Hf O O Hf O O Hf O O Hf O Hf Nb O Rb O O Rb O Rb O Nb O O O Rb Rb Rb", "tags": "1000101111101001001100001010101011101111000010000101110001101010001001101211121122121222121222211212211122211212112222212111111212112122221111221111111111111111", "positions_angstrom": [[10.342, 0.043, 10.249], [2.773, 7.508, 6.32], [5.548, 6.995, 7.124], [3.584, 1.217, 8.065], [2.723, 2.741, 12.945], [3.217, 6.475, 8.83], [0.13, 4.948, 10.784], [0.888, 0.981, 12.437], [4.452, 10.185, 10.268], [4.676, 9.887, 11.907], [8.337, 2.518, 9.382], [2.497, 7.604, 7.919], [2.425, 1.403, 12.134], [8.548, 8.969, 6.162], [0.393, 4.509, 6.898], [8.691, 7.87, 11.404], [6.854, 7.806, 7.636], [10.115, 5.268, 9.261], [3.964, 1.121, 9.65], [4.73, 8.418, 12.41], [9.142, 8.653, 8.732], [6.147, 5.694, 6.362], [2.276, 0.732, 5.932], [8.913, 0.657, 7.699], [1.613, 4.338, 10.867], [10.33, 0.14, 5.555], [2.667, 1.56, 10.528], [8.212, 4.478, 7.606], [10.35, 10.392, 11.885], [4.796, 1.503, 5.782], [9.437, 3.976, 11.336], [2.027, 4.667, 6.852], [2.966, 6.596, 10.399], [8.824, 10.618, 12.412], [5.205, 2.129, 10.016], [0.05, 9.358, 9.153], [5.432, 3.715, 9.806], [3.482, 0.262, 12.653], [6.125, 0.114, 12.351], [0.329, 8.918, 12.415], [6.69, 4.342, 7.063], [7.545, 0.778, 5.438], [4.416, 7.71, 6.168], [2.776, 3.269, 6.442], [7.474, 0.629, 11.655], [5.593, 3.934, 8.205], [2.401, 5.958, 5.884], [9.656, 5.201, 7.714], [9.346, 6.672, 7.103], [7.548, 2.241, 11.875], [8.824, 0.057, 6.167], [2.289, 3.376, 14.409], [10.242, 7.74, 11.356], [0.655, 8.135, 10.021], [1.202, 10.078, 6.26], [2.55, 5.073, 8.34], [4.798, 6.534, 8.484], [0.243, 6.251, 11.743], [4.236, 4.448, 10.519], [6.364, 1.635, 6.196], [6.813, 4.277, 10.522], [6.475, 1.238, 7.778], [8.097, 3.298, 10.784], [3.366, 1.736, 6.549], [7.773, 1.135, 8.761], [0.888, 9.844, 7.85], [2.979, 5.188, 11.297], [8.456, 7.984, 7.428], [6.737, 3.186, 5.951], [3.287, 5.442, 12.794], [7.463, 0.223, 10.066], [1.851, 8.677, 5.666], [5.205, 2.387, 20.643], [5.238, 3.168, 24.084], [6.989, 0.97, 20.908], [8.821, 2.537, 20.553], [1.624, 7.426, 20.341], [3.487, 2.02, 24.508], [4.985, 9.166, 19.132], [10.635, 10.907, 17.271], [3.485, 11.086, 22.98], [6.99, 11.084, 22.979], [1.969, 9.184, 19.237], [5.238, 4.421, 22.502], [6.989, 8.673, 20.539], [6.99, 9.712, 24.449], [10.488, 9.711, 24.46], [8.749, 9.673, 22.497], [10.466, 6.159, 20.829], [3.486, 7.273, 24.509], [7.006, 6.157, 20.876], [5.238, 1.697, 22.693], [10.485, 5.831, 22.985], [8.737, 6.949, 22.689], [6.989, 2.019, 24.507], [7.015, 11.082, 17.226], [8.74, 7.656, 20.404], [5.237, 8.419, 24.081], [7.115, 5.042, 19.012], [1.73, 9.673, 22.497], [8.74, 4.423, 22.5], [1.689, 1.296, 19.134], [6.555, 3.761, 17.488], [1.052, 3.409, 17.713], [1.737, 1.7, 22.692], [3.484, 5.832, 22.987], [5.236, 6.946, 22.694], [1.836, 2.521, 20.7], [8.794, 3.719, 18.754], [6.989, 4.461, 24.455], [5.225, 1.295, 19.029], [8.74, 1.7, 22.689], [1.588, 2.054, 15.189], [3.109, 11.216, 17.152], [1.737, 4.422, 22.505], [3.484, 9.712, 24.449], [6.988, 7.271, 24.508], [8.74, 3.167, 24.082], [6.988, 5.833, 22.984], [7.923, 2.339, 17.361], [5.239, 9.672, 22.497], [6.883, 3.488, 20.373], [3.501, 6.835, 20.866], [6.942, 10.311, 19.171], [8.732, 6.302, 18.883], [10.404, 1.014, 20.925], [1.52, 6.3, 18.751], [8.739, 8.419, 24.08], [3.524, 3.446, 20.275], [10.483, 4.459, 24.458], [10.508, 10.252, 19.297], [3.503, 10.554, 19.013], [1.734, 8.42, 24.081], [3.482, 11.424, 20.928], [10.484, 7.267, 24.509], [10.488, 11.081, 22.982], [10.488, 2.016, 24.51], [1.735, 6.948, 22.693], [5.368, 7.457, 20.302], [10.659, 3.535, 20.353], [8.692, 1.26, 19.033], [10.481, 5.04, 18.766], [3.488, 4.462, 24.46], [1.737, 3.166, 24.087], [9.788, 4.488, 15.22], [10.07, 5.444, 16.75], [2.494, 7.692, 13.831], [0.979, 4.373, 14.29], [10.482, 8.671, 20.622], [8.173, 8.249, 14.155], [8.601, 5.428, 14.3], [5.696, 4.675, 13.772], [8.953, 2.848, 15.74], [1.438, 1.688, 17.039], [8.757, 9.215, 18.928], [5.624, 6.35, 18.712], [3.568, 3.78, 15.23], [3.635, 4.844, 17.65], [6.337, 7.195, 10.668], [4.943, 1.234, 15.248]]}, "run_times": ["melt and quench of 2 cells with the learned potential PET-MAD, 64 runs (160 atoms): 2,134 to 6,205 s each on 4 vCPUs (AMD EPYC, Intel Xeon).", "r²SCAN relaxation, 126 runs (160 atoms): 122 to 906 s each on 16 vCPUs (AMD EPYC, Intel Xeon).", "HSE06 single point, 4 runs (160 atoms): 405 to 897 s each on 16 vCPUs (AMD EPYC, Intel Xeon)."]}